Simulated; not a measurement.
{"formula": "Ta2NiS5", "space_group": "Cmcm", "property": "the band gap as a Kohn–Sham gap plus an explicit derivative discontinuity", "method": {"name": "the GLLB-SC potential, starting from the crystal as relaxed in r²SCAN+rVV10", "program": "GPAW 26.7.0", "run_in": "GLLB-SC", "in_general": "Kuisma and colleagues' potential (2010) models exact exchange, and jumps when an electron is added. It runs self-consistently on the ground state's structure, in any antiferromagnetic order, without spin–orbit coupling. Against measured gaps (Tran and Blaha's list, 2017), at measured cells, ours err by 0.35 eV without bias for 29 common s–p semiconductors. They average 0.8 eV too high for 19 wide-gap insulators, and 0.9 too low for four copper(I) compounds. GPAW gives the levels and the discontinuity, and our own scripts find the band edges. Any check in JDFTx uses pseudopotentials from an atomic solver of our own, since it can't read GPAW's files."}, "structure": {"cell": {"a": 3.415, "b": 12.221, "c": 15.107}, "sites": [["Ni", "4c", 0, 0.2003, 0.25], ["Ta", "8f", 0, 0.2777, 0.6092], ["S", "4c", 0, 0.8196, 0.25], ["S", "8f", 0, 0.0862, 0.1368], ["S", "8f", 0, 0.3512, 0.0493]], "relaxed_in": "r²SCAN+rVV10", "starting_structure": "a calculated one from the Materials Project"}, "values": {"band_gap_in_GLLB-SC_in_eV": 0, "excess_of_the_least_direct_gap_over_the_band_gap_in_GLLB-SC_in_eV": null}, "notes_on_the_results": {"notes": ["Band gap in GLLB-SC, by GPAW, on the structure that r²SCAN+rVV10 gave: none, or under 0.05 eV, as the valence and conduction bands touch or nearly do. The valence bands' top is at Γ, and the conduction bands' bottom at the zone-boundary point k = (0, 0, 0.5). It was run without spin, as the ground state has no moments, so a gap that needs moments, as a Mott insulator's does, would be missed. Here k is in the reciprocal axes of the conventional cell.", "The Kohn–Sham levels lie 0.04 eV apart, and the derivative discontinuity raises the empty ones by 0.01 eV.", "Band gap in r²SCAN+rVV10 itself, by our DFT code in the ground state: none, or under 0.05 eV, as the valence and conduction bands touch or nearly do. The valence bands' top is at a point near k = (0.01, 0.03, 0), and the conduction bands' bottom at a point near k = (0, 0.07, 0.33). The bands cross or nearly do, for instance at a point near k = (0.01, 0.03, 0)."]}, "run_times": {"this_calculation": ["GPAW, GLLB-SC ground state and band-edge search (16 atoms, 96 k-points): 34 min on 16 vCPUs (Intel Xeon)."]}}